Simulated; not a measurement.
{"material": "amorphous Al₂Sn₂O₇ on 3C-SiC", "family": "amorphous insulators on silicon, germanium and other cubic channels", "design": {"channel": "3C-SiC", "host": "Sn", "guest": "Al", "share": 0.5, "nitrogen": 0}, "what": "one periodic stack of amorphous Al₂Sn₂O₇ and 3C-SiC(001), with two interfaces", "formula": "Al16Sn16C60O76Si70", "method": "A stack is periodic, with two abrupt interfaces on 3C-SiC(001), and has no native oxide, interlayer, hydrogen or fixed charge. Both of the channel's faces end in Si. The insulator has just enough extra anions to take the electrons of the faces' cut bonds. The insulator was melted and quenched between the faces by the learned potential PET-MAD, with every mass set to 25 u, under restraints that keep the channel whole, its back bonds free of anions, the anions apart and the film unpolarised. Then r²SCAN relaxed it for up to about eight steps at one k-point, with the channel's inner planes held, and lined up the two sides by the potentials at their atoms. The insulator's edges are medians over 6 cells of the glass alone, which PET-MAD quenched and r²SCAN relaxed. They are from PBE0 with 1/ε∞ of exact exchange, in one snapshot of PET-MAD's zero-point and 300 K vibrations. The channel's edges are HSE06's at r²SCAN's lattice, with the valence edge raised as spin–orbit coupling raises r²SCAN's. The code is our DFT code, but for the channel's lattice and spin–orbit shift and the glass's ε∞, which are VASP's.", "check_against_measurements": {"summary": "This method failed its check, against internal photoemission from one group on 12 channels and photoemission from seven groups on silicon. Between channels, a change in the insulator's conduction edge over the channel's valence edge was 0.68 eV off (root mean square), where 0.5 was allowed and predicting no change gives 0.70. A change of insulator was 0.69 eV off for electrons, against 0.64, and 0.87 for holes, against 0.92. Without silica, both were about twice as far off as predicting no change. Against internal photoemission, the conduction edges of insulators other than silica lay 0.5 eV too low on silicon, on average, and 0.5 eV too high on germanium. Barriers for holes were 0.7 eV too high on average, and Al₂O₃'s and HfO₂'s on silicon 0.9 to 2.3 eV too high. Nine of the alloy channels weren't compared, SiGe among them. The channel's gap, which the barrier for electrons subtracts, is unchecked, as are the density, the permittivity and the bonds.", "properties": {}}, "caveats": ["The potential feels no long-range field, and it sets where the ions near the interface end up, and so the interface's dipole. Melting eight pairs again in r²SCAN moved their mean barriers by up to 0.7 eV, and the standard errors leave that out.", "A stack has a gap if r²SCAN gives it over 0.3 eV at its one k-point. The others are averaged in, and the mean is unsound if they are the majority.", "By our own rule, a cell is partly crystallised if its cations' strongest Bragg peak is over half a perfect crystal's. Glassy ones have 0.15 to 0.4 of it, and some lie between.", "The hybrid's gaps of these glasses can miss those of real films by about 2 eV either way. Silica's is 9.9 eV against a measured 8.9 (Afanas'ev and Stesmans, 2000)."], "this_stack": {"electron_barrier_ev": -0.904, "hole_barrier_ev": 3.021, "r2scan_gap_at_one_k_point_ev": 0.597}, "mean_of_all_stacks": {"electron_barrier_ev": -0.317, "hole_barrier_ev": 2.433, "percent_with_a_gap": 70.0}, "partly_crystallised": false, "strongest_bragg_peak_of_the_cations": 0.387, "mean_atom_of_the_channel_faces": {"bonds_to_insulator_anions": 2.05, "bonds_to_insulator_cations": 0.0, "bonds_along_the_face": 0.0, "share_with_under_four_bonds": 0.0}, "largest_force_left_ev_angstrom": 0.047, "quench_ps": 14.1, "structure_from_learned_potential": {"lattice_angstrom": [[8.708, 4.354, 0.0], [-4.354, 8.708, 0.0], [0.0, 0.0, 29.972]], "sites_fractional": [["Si", 0.011, 0.9973, 0.442], ["Si", 0.3091, 0.1071, 0.4318], ["Si", 0.2326, 0.398, 0.444], ["Si", 0.5083, 0.5075, 0.432], ["Si", 0.4177, 0.8229, 0.4405], ["Si", 0.7007, 0.903, 0.4314], ["Si", 0.5873, 0.1981, 0.4318], ["Si", 0.8678, 0.2935, 0.4396], ["Si", 0.7863, 0.5975, 0.4328], ["Si", 0.0724, 0.6801, 0.4432], ["C", 0.2561, 0.2589, 0.3991], ["C", 0.3552, 0.9526, 0.3984], ["C", 0.4472, 0.6609, 0.4011], ["C", 0.5488, 0.3527, 0.397], ["C", 0.6476, 0.0514, 0.3966], ["C", 0.7489, 0.7505, 0.3971], ["C", 0.8435, 0.445, 0.3998], ["C", 0.9464, 0.1491, 0.404], ["C", 0.0507, 0.8434, 0.4044], ["C", 0.1463, 0.542, 0.4058], ["Si", 0.0995, 0.2031, 0.366], ["Si", 0.2004, 0.8975, 0.3653], ["Si", 0.2959, 0.6019, 0.3661], ["Si", 0.3997, 0.3028, 0.3619], ["Si", 0.4998, 0.9997, 0.3615], ["Si", 0.5971, 0.7024, 0.3626], ["Si", 0.6991, 0.3988, 0.362], ["Si", 0.8021, 0.1005, 0.3636], ["Si", 0.9029, 0.7995, 0.3639], ["Si", 0.9997, 0.4949, 0.3655], ["C", 0.15, 0.05, 0.3269], ["C", 0.45, 0.15, 0.3269], ["C", 0.35, 0.45, 0.3269], ["C", 0.65, 0.55, 0.3269], ["C", 0.55, 0.85, 0.3269], ["C", 0.85, 0.95, 0.3269], ["C", 0.75, 0.25, 0.3269], ["C", 0.05, 0.35, 0.3269], ["C", 0.95, 0.65, 0.3269], ["C", 0.25, 0.75, 0.3269], ["Si", 0.0, 0.0, 0.2905], ["Si", 0.3, 0.1, 0.2905], ["Si", 0.2, 0.4, 0.2905], ["Si", 0.5, 0.5, 0.2905], ["Si", 0.4, 0.8, 0.2905], ["Si", 0.7, 0.9, 0.2905], ["Si", 0.6, 0.2, 0.2905], ["Si", 0.9, 0.3, 0.2905], ["Si", 0.8, 0.6, 0.2905], ["Si", 0.1, 0.7, 0.2905], ["C", 0.25, 0.25, 0.2542], ["C", 0.35, 0.95, 0.2542], ["C", 0.45, 0.65, 0.2542], ["C", 0.55, 0.35, 0.2542], ["C", 0.65, 0.05, 0.2542], ["C", 0.75, 0.75, 0.2542], ["C", 0.85, 0.45, 0.2542], ["C", 0.95, 0.15, 0.2542], ["C", 0.05, 0.85, 0.2542], ["C", 0.15, 0.55, 0.2542], ["Si", 0.1, 0.2, 0.2179], ["Si", 0.2, 0.9, 0.2179], ["Si", 0.3, 0.6, 0.2179], ["Si", 0.4, 0.3, 0.2179], ["Si", 0.5, 1.0, 0.2179], ["Si", 0.6, 0.7, 0.2179], ["Si", 0.7, 0.4, 0.2179], ["Si", 0.8, 0.1, 0.2179], ["Si", 0.9, 0.8, 0.2179], ["Si", 1.0, 0.5, 0.2179], ["C", 0.15, 0.05, 0.1816], ["C", 0.45, 0.15, 0.1816], ["C", 0.35, 0.45, 0.1816], ["C", 0.65, 0.55, 0.1816], ["C", 0.55, 0.85, 0.1816], ["C", 0.85, 0.95, 0.1816], ["C", 0.75, 0.25, 0.1816], ["C", 0.05, 0.35, 0.1816], ["C", 0.95, 0.65, 0.1816], ["C", 0.25, 0.75, 0.1816], ["Si", 0.0, 0.0, 0.1453], ["Si", 0.3, 0.1, 0.1453], ["Si", 0.2, 0.4, 0.1453], ["Si", 0.5, 0.5, 0.1453], ["Si", 0.4, 0.8, 0.1453], ["Si", 0.7, 0.9, 0.1453], ["Si", 0.6, 0.2, 0.1453], ["Si", 0.9, 0.3, 0.1453], ["Si", 0.8, 0.6, 0.1453], ["Si", 0.1, 0.7, 0.1453], ["C", 0.25, 0.25, 0.109], ["C", 0.35, 0.95, 0.109], ["C", 0.45, 0.65, 0.109], ["C", 0.55, 0.35, 0.109], ["C", 0.65, 0.05, 0.109], ["C", 0.75, 0.75, 0.109], ["C", 0.85, 0.45, 0.109], ["C", 0.95, 0.15, 0.109], ["C", 0.05, 0.85, 0.109], ["C", 0.15, 0.55, 0.109], ["Si", 0.0993, 0.1968, 0.0734], ["Si", 0.1954, 0.8994, 0.0713], ["Si", 0.2979, 0.601, 0.0734], ["Si", 0.4019, 0.2992, 0.0736], ["Si", 0.5033, 0.0026, 0.0714], ["Si", 0.6003, 0.7031, 0.0739], ["Si", 0.6973, 0.3998, 0.0733], ["Si", 0.7955, 0.0994, 0.0702], ["Si", 0.9028, 0.801, 0.0711], ["Si", 0.0021, 0.4973, 0.0744], ["C", 0.1449, 0.0498, 0.035], ["C", 0.4521, 0.1539, 0.0348], ["C", 0.3511, 0.4502, 0.0396], ["C", 0.6499, 0.5532, 0.0394], ["C", 0.5522, 0.8502, 0.036], ["C", 0.8491, 0.9498, 0.0315], ["C", 0.7406, 0.2533, 0.0342], ["C", 0.0503, 0.3472, 0.0388], ["C", 0.9559, 0.6439, 0.0376], ["C", 0.2445, 0.7485, 0.0343], ["Si", 0.9924, 0.0262, 0.9946], ["Si", 0.3003, 0.0961, 0.0018], ["Si", 0.2076, 0.3818, 0.005], ["Si", 0.4942, 0.5204, 0.0049], ["Si", 0.3984, 0.8056, 0.0017], ["Si", 0.7044, 0.8703, 0.9962], ["Si", 0.5827, 0.2346, 0.994], ["Si", 0.8966, 0.3094, 0.0033], ["Si", 0.8046, 0.5881, 0.0047], ["Si", 0.1051, 0.6643, 0.9984], ["O", 0.5394, 0.7521, 0.6264], ["O", 0.7982, 0.9904, 0.7338], ["O", 0.2501, 0.6759, 0.6593], ["Sn", 0.7099, 0.1305, 0.5798], ["O", 0.8467, 0.9394, 0.8799], ["O", 0.5719, 0.852, 0.4602], ["O", 0.5073, 0.0722, 0.6043], ["O", 0.3489, 0.9507, 0.9761], ["O", 0.7186, 0.2415, 0.4618], ["O", 0.6591, 0.9313, 0.9498], ["O", 0.8765, 0.4701, 0.8002], ["Sn", 0.2758, 0.0654, 0.6089], ["O", 0.2304, 0.2479, 0.6339], ["O", 0.0223, 0.424, 0.5731], ["Sn", 0.5604, 0.9464, 0.6543], ["O", 0.5847, 0.8182, 0.7093], ["Al", 0.6507, 0.913, 0.7546], ["Al", 0.4333, 0.9609, 0.8238], ["O", 0.4499, 0.1508, 0.4601], ["O", 0.3552, 0.9638, 0.6667], ["O", 0.7694, 0.9015, 0.6491], ["O", 0.5001, 0.3023, 0.7792], ["Al", 0.5022, 0.6394, 0.8416], ["O", 0.535, 0.0165, 0.8695], ["Sn", 0.1966, 0.7729, 0.8108], ["Sn", 0.1954, 0.8555, 0.6872], ["O", 0.1649, 0.0704, 0.4539], ["O", 0.0481, 0.1614, 0.8544], ["O", 0.2547, 0.981, 0.8129], ["Sn", 0.133, 0.1316, 0.7859], ["O", 0.9877, 0.9866, 0.7969], ["O", 0.9436, 0.3433, 0.4833], ["Al", 0.9025, 0.5001, 0.7404], ["O", 0.3413, 0.2379, 0.8779], ["O", 0.3303, 0.4283, 0.708], ["Sn", 0.185, 0.2916, 0.6955], ["O", 0.7107, 0.948, 0.5531], ["O", 0.7697, 0.3713, 0.7287], ["Sn", 0.0576, 0.263, 0.5329], ["O", 0.0962, 0.9894, 0.6445], ["Al", 0.91, 0.8524, 0.7627], ["O", 0.2826, 0.8478, 0.585], ["Sn", 0.1785, 0.8479, 0.5266], ["O", 0.152, 0.6762, 0.4904], ["O", 0.2415, 0.7276, 0.7435], ["O", 0.9037, 0.6653, 0.8862], ["Al", 0.8972, 0.0715, 0.8414], ["O", 0.5722, 0.3288, 0.859], ["O", 0.9771, 0.7927, 0.5571], ["Sn", 0.6791, 0.3148, 0.6715], ["O", 0.5808, 0.1687, 0.9454], ["O", 0.8243, 0.9544, 0.4638], ["Al", 0.0719, 0.5976, 0.8994], ["O", 0.0315, 0.9516, 0.9496], ["O", 0.6413, 0.3184, 0.5997], ["Sn", 0.8063, 0.6554, 0.8286], ["O", 0.2, 0.3282, 0.4913], ["O", 0.7706, 0.1705, 0.819], ["O", 0.0693, 0.4779, 0.7161], ["O", 0.1851, 0.0925, 0.5508], ["Al", 0.166, 0.2895, 0.8677], ["Al", 0.3987, 0.3548, 0.8292], ["Al", 0.4617, 0.1659, 0.7435], ["O", 0.8525, 0.4508, 0.9766], ["O", 0.8103, 0.1738, 0.6439], ["O", 0.0182, 0.8762, 0.7154], ["O", 0.6297, 0.7341, 0.8724], ["O", 0.7312, 0.5842, 0.5505], ["O", 0.9994, 0.7193, 0.7952], ["O", 0.0267, 0.18, 0.7222], ["Al", 0.5131, 0.1914, 0.8925], ["O", 0.048, 0.7039, 0.9493], ["Al", 0.6655, 0.9003, 0.8928], ["O", 0.3379, 0.8575, 0.486], ["Al", 0.3656, 0.7058, 0.6122], ["O", 0.3653, 0.5267, 0.8418], ["O", 0.881, 0.6123, 0.6366], ["Sn", 0.7297, 0.6975, 0.6711], ["O", 0.7496, 0.829, 0.7958], ["O", 0.1421, 0.7595, 0.8756], ["O", 0.9155, 0.6459, 0.4629], ["O", 0.1047, 0.4313, 0.8932], ["Al", 0.8723, 0.9395, 0.5276], ["Al", 0.2292, 0.5727, 0.7103], ["O", 0.3789, 0.4648, 0.4618], ["O", 0.2836, 0.1452, 0.7356], ["Sn", 0.9175, 0.0325, 0.6804], ["Sn", 0.696, 0.3488, 0.8029], ["O", 0.621, 0.5121, 0.6581], ["O", 0.6472, 0.5512, 0.4599], ["O", 0.4085, 0.7824, 0.8214], ["O", 0.632, 0.5552, 0.8094], ["O", 0.4471, 0.6601, 0.9766], ["O", 0.5616, 0.158, 0.6941], ["O", 0.1698, 0.5196, 0.9779], ["O", 0.9414, 0.1767, 0.9747], ["O", 0.8317, 0.6651, 0.7282], ["Sn", 0.5875, 0.5185, 0.5891], ["Sn", 0.9227, 0.5989, 0.5723], ["O", 0.2526, 0.2422, 0.9765], ["O", 0.5155, 0.0161, 0.7742], ["O", 0.8992, 0.1278, 0.5492], ["O", 0.7626, 0.722, 0.9767], ["O", 0.5392, 0.3901, 0.9759], ["Al", 0.9832, 0.8352, 0.9075], ["O", 0.0258, 0.9442, 0.4958], ["O", 0.395, 0.5564, 0.5821], ["O", 0.2188, 0.3081, 0.8086]]}, "structure_after_r2scan": {"lattice_angstrom": [[8.708, 4.354, 0.0], [-4.354, 8.708, 0.0], [0.0, 0.0, 29.972]], "sites_fractional": [["Si", 0.0171, 0.9993, 0.4403], ["Si", 0.3134, 0.1071, 0.4302], ["Si", 0.2344, 0.3968, 0.4429], ["Si", 0.5093, 0.5071, 0.4315], ["Si", 0.4174, 0.8209, 0.4388], ["Si", 0.6996, 0.9009, 0.4313], ["Si", 0.5906, 0.198, 0.431], ["Si", 0.8701, 0.2928, 0.4382], ["Si", 0.7872, 0.5964, 0.4321], ["Si", 0.0733, 0.6799, 0.4431], ["C", 0.2569, 0.2587, 0.3987], ["C", 0.3564, 0.9516, 0.3977], ["C", 0.448, 0.6602, 0.4007], ["C", 0.55, 0.3524, 0.3968], ["C", 0.6492, 0.0501, 0.3966], ["C", 0.7498, 0.7499, 0.3971], ["C", 0.8445, 0.4445, 0.3995], ["C", 0.9478, 0.1481, 0.4036], ["C", 0.0518, 0.8428, 0.4046], ["C", 0.1473, 0.5416, 0.4062], ["Si", 0.1006, 0.2028, 0.3654], ["Si", 0.2011, 0.8974, 0.3649], ["Si", 0.2968, 0.6012, 0.3659], ["Si", 0.4009, 0.3031, 0.3617], ["Si", 0.5013, 0.9995, 0.3612], ["Si", 0.5978, 0.7027, 0.3625], ["Si", 0.6996, 0.3989, 0.3618], ["Si", 0.8023, 0.0999, 0.3634], ["Si", 0.9031, 0.7994, 0.3638], ["Si", 0.0002, 0.4954, 0.3654], ["C", 0.15, 0.05, 0.3269], ["C", 0.45, 0.15, 0.3269], ["C", 0.35, 0.45, 0.3269], ["C", 0.65, 0.55, 0.3269], ["C", 0.55, 0.85, 0.3269], ["C", 0.85, 0.95, 0.3269], ["C", 0.75, 0.25, 0.3269], ["C", 0.05, 0.35, 0.3269], ["C", 0.95, 0.65, 0.3269], ["C", 0.25, 0.75, 0.3269], ["Si", 0.0, 0.0, 0.2905], ["Si", 0.3, 0.1, 0.2905], ["Si", 0.2, 0.4, 0.2905], ["Si", 0.5, 0.5, 0.2905], ["Si", 0.4, 0.8, 0.2905], ["Si", 0.7, 0.9, 0.2905], ["Si", 0.6, 0.2, 0.2905], ["Si", 0.9, 0.3, 0.2905], ["Si", 0.8, 0.6, 0.2905], ["Si", 0.1, 0.7, 0.2905], ["C", 0.25, 0.25, 0.2542], ["C", 0.35, 0.95, 0.2542], ["C", 0.45, 0.65, 0.2542], ["C", 0.55, 0.35, 0.2542], ["C", 0.65, 0.05, 0.2542], ["C", 0.75, 0.75, 0.2542], ["C", 0.85, 0.45, 0.2542], ["C", 0.95, 0.15, 0.2542], ["C", 0.05, 0.85, 0.2542], ["C", 0.15, 0.55, 0.2542], ["Si", 0.1, 0.2, 0.2179], ["Si", 0.2, 0.9, 0.2179], ["Si", 0.3, 0.6, 0.2179], ["Si", 0.4, 0.3, 0.2179], ["Si", 0.5, 1.0, 0.2179], ["Si", 0.6, 0.7, 0.2179], ["Si", 0.7, 0.4, 0.2179], ["Si", 0.8, 0.1, 0.2179], ["Si", 0.9, 0.8, 0.2179], ["Si", 1.0, 0.5, 0.2179], ["C", 0.15, 0.05, 0.1816], ["C", 0.45, 0.15, 0.1816], ["C", 0.35, 0.45, 0.1816], ["C", 0.65, 0.55, 0.1816], ["C", 0.55, 0.85, 0.1816], ["C", 0.85, 0.95, 0.1816], ["C", 0.75, 0.25, 0.1816], ["C", 0.05, 0.35, 0.1816], ["C", 0.95, 0.65, 0.1816], ["C", 0.25, 0.75, 0.1816], ["Si", 0.0, 0.0, 0.1453], ["Si", 0.3, 0.1, 0.1453], ["Si", 0.2, 0.4, 0.1453], ["Si", 0.5, 0.5, 0.1453], ["Si", 0.4, 0.8, 0.1453], ["Si", 0.7, 0.9, 0.1453], ["Si", 0.6, 0.2, 0.1453], ["Si", 0.9, 0.3, 0.1453], ["Si", 0.8, 0.6, 0.1453], ["Si", 0.1, 0.7, 0.1453], ["C", 0.25, 0.25, 0.109], ["C", 0.35, 0.95, 0.109], ["C", 0.45, 0.65, 0.109], ["C", 0.55, 0.35, 0.109], ["C", 0.65, 0.05, 0.109], ["C", 0.75, 0.75, 0.109], ["C", 0.85, 0.45, 0.109], ["C", 0.95, 0.15, 0.109], ["C", 0.05, 0.85, 0.109], ["C", 0.15, 0.55, 0.109], ["Si", 0.0994, 0.197, 0.0732], ["Si", 0.196, 0.8998, 0.0715], ["Si", 0.2985, 0.5999, 0.0735], ["Si", 0.4014, 0.2998, 0.0733], ["Si", 0.5035, 0.0024, 0.0713], ["Si", 0.6007, 0.7027, 0.0736], ["Si", 0.697, 0.3999, 0.0733], ["Si", 0.7964, 0.0992, 0.0701], ["Si", 0.9028, 0.8008, 0.0712], ["Si", 0.0024, 0.4967, 0.0745], ["C", 0.1455, 0.0497, 0.0344], ["C", 0.452, 0.154, 0.0345], ["C", 0.3496, 0.4507, 0.0383], ["C", 0.6496, 0.5526, 0.0388], ["C", 0.5535, 0.8502, 0.0351], ["C", 0.8507, 0.9493, 0.0308], ["C", 0.7408, 0.2535, 0.0341], ["C", 0.0508, 0.3478, 0.0381], ["C", 0.9559, 0.6428, 0.0377], ["C", 0.2463, 0.7476, 0.0346], ["Si", 0.994, 0.0267, 0.9939], ["Si", 0.3007, 0.0959, 0.0015], ["Si", 0.2067, 0.3819, 0.0038], ["Si", 0.4948, 0.5192, 0.0041], ["Si", 0.3993, 0.8047, 0.0014], ["Si", 0.7069, 0.8703, 0.9959], ["Si", 0.5837, 0.234, 0.9946], ["Si", 0.8963, 0.3091, 0.0033], ["Si", 0.8049, 0.5874, 0.0046], ["Si", 0.1068, 0.6654, 0.0007], ["O", 0.5402, 0.734, 0.6184], ["O", 0.8183, 0.9707, 0.7317], ["O", 0.2628, 0.665, 0.6597], ["Sn", 0.7239, 0.1347, 0.5815], ["O", 0.8605, 0.9266, 0.8774], ["O", 0.5697, 0.8499, 0.4594], ["O", 0.5195, 0.0633, 0.6053], ["O", 0.3497, 0.9498, 0.9757], ["O", 0.7222, 0.241, 0.4611], ["O", 0.6688, 0.9299, 0.9481], ["O", 0.8966, 0.458, 0.8028], ["Sn", 0.2922, 0.0512, 0.6091], ["O", 0.2479, 0.2326, 0.6346], ["O", 0.035, 0.421, 0.5703], ["Sn", 0.5808, 0.9152, 0.6472], ["O", 0.6135, 0.7973, 0.7048], ["Al", 0.6704, 0.8934, 0.7519], ["Al", 0.4517, 0.9502, 0.8222], ["O", 0.4526, 0.1506, 0.4588], ["O", 0.3799, 0.9452, 0.6664], ["O", 0.7934, 0.8856, 0.6464], ["O", 0.5176, 0.2885, 0.7791], ["Al", 0.5243, 0.6281, 0.841], ["O", 0.5517, 0.0093, 0.8676], ["Sn", 0.2228, 0.7451, 0.8145], ["Sn", 0.2204, 0.8445, 0.6899], ["O", 0.1704, 0.0688, 0.4529], ["O", 0.0637, 0.1514, 0.8526], ["O", 0.2723, 0.9622, 0.8114], ["Sn", 0.1519, 0.1147, 0.786], ["O", 0.0021, 0.9758, 0.7959], ["O", 0.9504, 0.339, 0.4819], ["Al", 0.9295, 0.4847, 0.744], ["O", 0.3549, 0.2296, 0.8757], ["O", 0.3533, 0.4165, 0.7058], ["Sn", 0.2082, 0.2776, 0.6964], ["O", 0.7169, 0.9513, 0.5565], ["O", 0.792, 0.364, 0.7304], ["Sn", 0.0645, 0.2577, 0.5303], ["O", 0.1179, 0.9763, 0.6458], ["Al", 0.9336, 0.835, 0.7631], ["O", 0.2847, 0.8341, 0.5835], ["Sn", 0.1803, 0.8587, 0.5249], ["O", 0.1469, 0.6807, 0.4918], ["O", 0.2631, 0.7104, 0.745], ["O", 0.9238, 0.6563, 0.8885], ["Al", 0.9125, 0.0605, 0.8402], ["O", 0.5862, 0.3207, 0.8588], ["O", 0.9766, 0.7957, 0.555], ["Sn", 0.6989, 0.3099, 0.6733], ["O", 0.5847, 0.165, 0.946], ["O", 0.8177, 0.9483, 0.4658], ["Al", 0.091, 0.5871, 0.9076], ["O", 0.0342, 0.9592, 0.9472], ["O", 0.6532, 0.3169, 0.603], ["Sn", 0.8283, 0.6447, 0.8313], ["O", 0.2085, 0.3237, 0.491], ["O", 0.7873, 0.1597, 0.8168], ["O", 0.0927, 0.4608, 0.718], ["O", 0.1967, 0.08, 0.5514], ["Al", 0.1792, 0.2816, 0.8663], ["Al", 0.4136, 0.3442, 0.8278], ["Al", 0.4836, 0.1524, 0.7427], ["O", 0.8537, 0.4507, 0.9759], ["O", 0.8289, 0.1655, 0.6452], ["O", 0.0406, 0.8639, 0.7158], ["O", 0.6499, 0.7235, 0.8721], ["O", 0.7437, 0.5756, 0.5524], ["O", 0.0236, 0.7062, 0.7974], ["O", 0.0475, 0.1665, 0.7221], ["Al", 0.5251, 0.1832, 0.8927], ["O", 0.0561, 0.713, 0.9517], ["Al", 0.6803, 0.8919, 0.8927], ["O", 0.3377, 0.8533, 0.4847], ["Al", 0.3626, 0.688, 0.6087], ["O", 0.3817, 0.5206, 0.8368], ["O", 0.9206, 0.6101, 0.634], ["Sn", 0.7778, 0.6861, 0.6723], ["O", 0.7694, 0.8092, 0.7934], ["O", 0.1642, 0.7455, 0.8786], ["O", 0.9164, 0.6427, 0.4628], ["O", 0.1215, 0.4279, 0.8892], ["Al", 0.87, 0.9361, 0.5255], ["Al", 0.2498, 0.5592, 0.7102], ["O", 0.379, 0.4661, 0.461], ["O", 0.3046, 0.1291, 0.7354], ["Sn", 0.9391, 0.0219, 0.6803], ["Sn", 0.7129, 0.3391, 0.8034], ["O", 0.6572, 0.5129, 0.6597], ["O", 0.6483, 0.5503, 0.4593], ["O", 0.4325, 0.7717, 0.8214], ["O", 0.6542, 0.5443, 0.8094], ["O", 0.4469, 0.6592, 0.9756], ["O", 0.5806, 0.1584, 0.6941], ["O", 0.1648, 0.5189, 0.9745], ["O", 0.9408, 0.1773, 0.9742], ["O", 0.8701, 0.6522, 0.7295], ["Sn", 0.5992, 0.5228, 0.5923], ["Sn", 0.9398, 0.5976, 0.568], ["O", 0.2527, 0.242, 0.9753], ["O", 0.535, 0.9974, 0.7715], ["O", 0.9062, 0.1295, 0.5493], ["O", 0.7646, 0.7211, 0.9761], ["O", 0.5394, 0.3884, 0.9748], ["Al", 0.9975, 0.8303, 0.9087], ["O", 0.0252, 0.956, 0.4954], ["O", 0.4032, 0.5313, 0.5841], ["O", 0.2347, 0.2958, 0.8065]]}, "definitions": "The barrier for holes is the channel's valence edge less the insulator's, and that for electrons is the insulator's conduction edge less the channel's. By our own rule, the glass's valence edge passes over one filled level for every 20 anions, which in oxides usually puts it 0.2 to 0.7 eV under the highest, and with nitrogen can put it further. Its conduction edge passes over up to as many empty levels that are spread over fewer than ten atoms.", "run_times": ["r²SCAN and HSE06 on the channel's crystal in our DFT code (8 atoms): 9 s on 16 vCPUs (AMD EPYC).", "melt, quench and vibrations of the glass with PET-MAD, 6 runs (121 atoms): 2,527 to 3,013 s each on 4 vCPUs (AMD EPYC).", "r²SCAN relaxation of the glass in our DFT code, 6 runs (121 atoms): 102 to 208 s each on 16 vCPUs (AMD EPYC, Intel Xeon).", "levels of the glass in our DFT code, once with HSE06 and twice with dielectric-dependent PBE0, 6 runs (121 atoms): 276 to 430 s each on 16 vCPUs (AMD EPYC, Intel Xeon).", "melt and quench of the insulator on the channel with PET-MAD, 10 runs (238 atoms): 495 to 1,336 s each on 16 vCPUs (AMD EPYC, Intel Xeon).", "r²SCAN relaxation of the stack in our DFT code, 10 runs (238 atoms): 74 to 360 s each on 16 vCPUs (AMD EPYC, Intel Xeon)."]}